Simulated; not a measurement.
{"formula": "Ti4V3", "space_group": "P2_1/m", "property": "Bader charges", "method": {"name": "r²SCAN, with Bader's analysis of the density", "program": "our DFT code", "known_error": "In our tests on over 100 crystals, our DFT code's and VASP's mean charges of an element differed by 0.01 e in the median, and by about 0.3 e at most, in perchlorates, where our DFT code's match a calculation with all the electrons."}, "notes": ["Sites are numbered by element in the order of the structure's list, and are given only where an element's atoms differ by 0.05 e or more.", "A Bader charge is not an oxidation state: in a salt it's usually smaller, and in an alloy it also counts how the atoms share the space.", "Our own script averages the atoms' charges, and gives any maximum of the density on a bond between two like atoms of a non-metal or metalloid to those atoms.", "Electrons between the atoms, as in an electride, count as an atom's unless the density has a maximum there.", "The remaining notes are on the crystal's structure and ground state.", "r²SCAN can give a metal moments that are too large, or that the real one lacks, and can choose the wrong order.", "r²SCAN's large moments on V made several metals' volumes over 5% too large in our tests."], "values": {"mean_charges_e": {"Ti": 0.48, "V": -0.64}, "charges_of_unlike_sites_e": {"Ti1": 0.6, "Ti2": 0.21, "Ti3": 0.65, "Ti4": 0.46, "V1": -0.53, "V2": -0.69, "V3": -0.69}, "mean_basin_volumes_Å3": {"Ti": 14.5, "V": 18.6}}, "structure": {"cell": {"a": 6.978, "b": 4.491, "c": 7.824, "beta": 112.18}, "sites": [["Ti", "2e", -0.0003, 0.25, 0.2529], ["Ti", "2e", 0.1752, 0.25, 0.973], ["Ti", "2e", 0.2885, 0.25, 0.6713], ["Ti", "2e", 0.7259, 0.25, 0.8126], ["V", "2e", 0.427, 0.25, 0.3916], ["V", "2e", 0.5818, 0.25, 0.1089], ["V", "2e", 0.8567, 0.25, 0.5326]], "relaxed_in": "r²SCAN", "starting_structure": "a calculated one from the Open Quantum Materials Database"}, "ground_state": {"method": "r²SCAN", "program": "our DFT code", "energy_above_hull_meV_per_atom": 8, "magnetic_order": "antiferromagnetic"}, "run_times": {"this_property": ["Our DFT code, r²SCAN single point with Bader charges (14 atoms, 384 k-points, spin-polarised): 2.6 min on 16 vCPUs (AMD EPYC)."]}}